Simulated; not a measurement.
{"formula": "InPF6", "space_group": "R-3m", "property": "spin–orbit splittings at the band edges", "method": {"name": "r²SCAN with spin–orbit coupling", "program": "dft", "known_error": "In our tests on 11 semiconductors with no atom heavier than tellurium, r²SCAN's split-off energies were typically 5% under the measured ones (in Carrier and Wei, arXiv:cond-mat/0403409), while its gaps are usually too narrow, and its spin splittings have had only one test against measurement (Sakano et al., arXiv:1205.3005)."}, "notes": ["The bands, and so the gap, were made self-consistent with spin–orbit coupling, with no atom moved.", "The crystal has an inversion, which with time reversal keeps every level twofold, so no band's spins are split.", "Coordinates of k are in the reciprocal axes of the conventional cell.", "The remaining notes are on the crystal's structure and ground state.", "The gap of a halide in r²SCAN is typically 25 to 35% too narrow, by our tests."], "structure": {"cell": {"a": 5.368, "c": 14.434}, "sites": [["In", "3a", 0, 0, 0], ["P", "3b", 0, 0, 0.5], ["F", "18h", 0.1422, 0.8578, 0.4353]], "relaxed_in": "r²SCAN", "starting_structure": "a calculated one, made by putting other elements into a structure from the Materials Project or the Crystallography Open Database and relaxing it with the learned potential PET-OMat"}, "values": {"r²SCAN_gap_without_the_coupling_eV": 4.94, "r²SCAN_gap_with_the_coupling_eV": 4.91, "valence_top_at": "zone-boundary point k = (0.5, 0, 0.5)", "conduction_bottom_at": "zone-boundary point k = (0, 0, 1.5)", "valence_spin_splitting_meV": 0, "valence_spin_splitting_coefficient_α_eV_Å": 0, "conduction_spin_splitting_meV": 0, "conduction_spin_splitting_coefficient_α_eV_Å": 0}, "ground_state": {"method": "r²SCAN", "program": "dft", "energy_above_hull_meV_per_atom": 34, "magnetic_order": "none"}, "notes_on_the_results": {"notes": ["Without the coupling, neither edge is a threefold level that lies clear of the other bands, so no split-off energy is given."]}, "run_times": {"this_property": ["r²SCAN+SOC single point with band energies (8 atoms, 108 k-points, with a search for the band edges over many further k-points): 8 s on 16 vCPUs (AMD EPYC)."]}}